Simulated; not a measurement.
{"material": "amorphous Sn₅₃Zn₄₇ oxide", "family": "amorphous oxide semiconductors", "design": {"base": "Sn", "second": "Zn", "second_percent": 47, "third": null, "third_percent": 0, "fourth": null, "fourth_percent": 0}, "nominal_atomic_percent": {"O": 60.47, "Sn": 20.95, "Zn": 18.58}, "method": "One cell of this glass, which learned potentials quenched from the melt and DFT then relaxed. One cell's values scatter about the glass's. Springs kept the hot anions from pairing. So fast a quench leaves more disorder than a real glass has, and the composition may really crystallise or unmix. VASP then calculated the cells in r²SCAN+rVV10 at one k-point, without spin. A cell counts as relaxed if no force is over 0.15 eV/Å. A learned potential proposes how the ions follow a strain or a field, and directions in which it slides are pinned. That can leave one cell's modulus a fifth too high. The moduli are Voigt's averages, an upper bound. Neighbours are counted within 1.32 times the cation's usual distance to its three nearest anions, and their means are over the cations. The mean bond length averages each kind of bond's median. The formation energy is from the elements' crystals and molecules, whose runs had their own cutoff and k-meshes, with no correction. The electrons' responses are plain r²SCAN's. The spectrum is of independent electrons on a finer mesh, with the empty bands raised by HSE06's shift. Tauc's line is fitted where α is 30,000 to 200,000 per cm, and no gap is given where it ends well below the cells' lowest transitions. The index is at 633 nm, from ε∞ in a finite field, with that spectrum's dispersion.", "check_against_measurements": {"summary": "Against measurements on dense films and bulk glasses of oxides and oxynitrides, this method's mean error, and its root-mean-square error in a change, were: density 1% low and 5% (45 cases); Young's modulus 18% low and 21% (29 cases); index 1% high and 3% (34 cases); dielectric constant κ 3% low and 37% (76 cases); Tauc gap 13% low and 23% (31 cases, and 1 with no value). Over amorphous materials of all sorts, they were 1% high and 2% for 50 bond lengths, and 1% high and 13% for 53 coordination numbers. No formation energy or thermal conductivity was compared.", "properties": {"density": {"bar": "met", "least_change_taken_as_resolved": "12%"}, "Young's modulus": {"bar": "missed, with an error in a change of 21% (23% among films), against a bar of 11% and 64% for predicting no change", "least_change_taken_as_resolved": "26%"}, "refractive index": {"bar": "missed, with an error in a change of 4.1% among films, against a bar of 3.5% and 19% for predicting no change", "least_change_taken_as_resolved": "7%"}, "dielectric constant κ": {"bar": "missed, with an error in a change of 37% (45% among films), against a bar of 15% and 90% for predicting no change", "least_change_taken_as_resolved": "57%"}, "mean bond length": {"bar": "missed, with an error in a change of 2.7% among films, against a bar of 2% and 22% for predicting no change", "least_change_taken_as_resolved": "4%"}, "mean coordination number": {"bar": "missed, with an error in a change of 13% (15% among films), against a bar of 10% and 69% for predicting no change", "least_change_taken_as_resolved": "17%"}}}, "atoms_in_the_cell": {"O": 60, "Sn": 21, "Zn": 18}, "density_g_per_cm3": 6.188, "youngs_modulus_gpa": 108.75, "mean_coordination": 5.103, "mean_bond_length_angstrom": 2.031, "formation_energy_ev_per_atom": -1.686, "bulk_modulus_gpa": 94.694, "shear_modulus_gpa": 41.552, "failures": [], "structure_from_the_learned_potential": {"cubic_cell_side_angstrom": 10.758, "positions_angstrom": {"O": [[1.808, 1.15, 7.795], [5.12, 1.249, 8.464], [1.449, 9.621, 1.594], [1.726, 6.958, 2.597], [3.806, 0.73, 5.85], [6.227, 10.265, 1.222], [8.859, 8.928, 0.729], [3.177, 3.68, 7.612], [5.208, 9.291, 8.956], [1.096, 1.536, 2.171], [8.767, 5.409, 3.064], [6.655, 6.889, 9.466], [7.788, 2.378, 3.054], [10.135, 2.17, 4.257], [10.392, 6.61, 0.772], [10.397, 2.968, 9.657], [9.747, 5.838, 8.885], [1.119, 4.733, 3.831], [3.11, 4.551, 1.818], [2.631, 9.321, 7.481], [9.369, 10.667, 2.874], [0.344, 0.299, 10.367], [2.502, 2.427, 10.25], [5.378, 9.101, 6.316], [2.883, 10.275, 9.973], [4.912, 2.256, 3.785], [3.576, 7.375, 0.508], [5.797, 2.27, 0.349], [3.944, 9.559, 3.333], [4.698, 4.537, 10.039], [8.802, 1.738, 0.74], [1.362, 4.951, 9.828], [10.277, 7.373, 4.181], [0.711, 8.355, 9.573], [6.775, 5.286, 4.853], [6.097, 4.266, 2.363], [10.657, 4.056, 1.615], [4.611, 6.906, 3.301], [7.87, 9.034, 8.565], [6.803, 10.646, 3.771], [10.664, 3.12, 7.206], [7.69, 2.143, 5.725], [9.447, 4.969, 5.732], [10.109, 10.662, 8.057], [7.388, 7.752, 3.302], [7.356, 4.068, 8.088], [1.864, 2.482, 5.133], [3.751, 1.235, 1.667], [2.873, 6.711, 8.723], [3.701, 4.69, 5.119], [1.259, 5.471, 6.897], [7.934, 7.408, 6.493], [8.067, 4.6, 0.132], [5.131, 6.373, 7.142], [5.571, 3.233, 6.237], [7.631, 1.123, 9.012], [0.08, 8.04, 7.001], [8.749, 9.929, 5.452], [2.816, 7.188, 5.322], [0.993, 9.995, 4.893]], "Sn": [[0.2, 3.679, 5.327], [7.38, 3.09, 1.205], [4.295, 10.434, 7.475], [1.243, 10.139, 8.682], [3.735, 2.724, 5.736], [8.576, 0.859, 4.521], [2.104, 0.68, 0.646], [6.289, 7.961, 7.764], [3.138, 5.574, 10.635], [8.503, 6.524, 4.74], [1.436, 3.005, 8.564], [10.084, 4.797, 10.603], [10.624, 6.014, 2.676], [6.599, 3.325, 4.373], [5.078, 0.317, 2.834], [3.237, 5.787, 6.862], [7.796, 9.478, 2.343], [0.747, 6.719, 8.402], [9.172, 9.103, 7.105], [9.452, 1.164, 9.66], [2.981, 5.842, 3.647]], "Zn": [[9.975, 2.122, 2.246], [4.358, 2.653, 9.566], [8.01, 7.908, 10.212], [1.718, 0.622, 5.854], [1.04, 8.121, 5.251], [6.571, 5.009, 9.624], [6.822, 2.151, 7.546], [6.173, 0.356, 10.141], [4.502, 3.112, 1.763], [6.321, 6.148, 2.86], [6.348, 4.99, 6.746], [0.059, 8.592, 0.636], [4.513, 8.337, 4.751], [1.628, 3.359, 2.305], [0.594, 10.448, 3.148], [9.181, 4.435, 7.581], [3.612, 8.453, 9.686], [2.992, 8.426, 2.059]]}}, "structure_relaxed_by_dft": {"cubic_cell_side_angstrom": 10.75, "positions_angstrom": {"O": [[1.814, 1.142, 7.793], [5.112, 1.251, 8.439], [1.46, 9.613, 1.597], [1.726, 6.94, 2.556], [3.805, 0.726, 5.835], [6.209, 10.255, 1.228], [8.854, 8.951, 0.73], [3.165, 3.681, 7.6], [5.217, 9.297, 8.949], [1.096, 1.531, 2.176], [8.748, 5.41, 3.051], [6.662, 6.88, 9.46], [7.775, 2.378, 3.058], [10.127, 2.188, 4.262], [10.351, 6.612, 0.765], [10.387, 2.953, 9.66], [9.736, 5.83, 8.872], [1.117, 4.739, 3.833], [3.106, 4.546, 1.818], [2.634, 9.3, 7.473], [9.365, 10.665, 2.881], [0.345, 0.291, 10.362], [2.504, 2.417, 10.244], [5.384, 9.09, 6.311], [2.885, 10.264, 9.964], [4.908, 2.258, 3.789], [3.606, 7.363, 0.5], [5.787, 2.256, 0.346], [3.937, 9.551, 3.343], [4.688, 4.533, 10.033], [8.786, 1.721, 0.747], [1.355, 4.946, 9.822], [10.274, 7.369, 4.172], [0.706, 8.343, 9.564], [6.766, 5.297, 4.856], [6.087, 4.264, 2.359], [10.652, 4.056, 1.616], [4.609, 6.905, 3.278], [7.885, 9.018, 8.566], [6.796, 10.651, 3.775], [10.658, 3.121, 7.213], [7.679, 2.156, 5.727], [9.429, 4.966, 5.725], [10.108, 10.655, 8.043], [7.381, 7.759, 3.304], [7.345, 4.047, 8.098], [1.865, 2.488, 5.127], [3.744, 1.232, 1.668], [2.865, 6.703, 8.707], [3.696, 4.684, 5.104], [1.254, 5.472, 6.86], [7.932, 7.415, 6.481], [8.063, 4.579, 0.131], [5.128, 6.376, 7.142], [5.561, 3.249, 6.24], [7.621, 1.099, 9.002], [0.089, 8.034, 6.993], [8.72, 9.948, 5.463], [2.818, 7.178, 5.308], [0.979, 9.989, 4.897]], "Sn": [[0.207, 3.692, 5.337], [7.366, 3.077, 1.206], [4.292, 10.424, 7.459], [1.244, 10.122, 8.675], [3.736, 2.721, 5.727], [8.567, 0.879, 4.517], [2.102, 0.675, 0.648], [6.298, 7.958, 7.763], [3.131, 5.566, 10.634], [8.495, 6.524, 4.734], [1.437, 2.991, 8.567], [10.073, 4.79, 10.593], [10.614, 6.01, 2.666], [6.589, 3.339, 4.375], [5.068, 0.319, 2.843], [3.239, 5.777, 6.85], [7.784, 9.483, 2.345], [0.743, 6.706, 8.386], [9.175, 9.098, 7.094], [9.439, 1.153, 9.66], [2.98, 5.842, 3.637]], "Zn": [[9.967, 2.121, 2.246], [4.364, 2.644, 9.559], [8.03, 7.888, 10.215], [1.706, 0.626, 5.845], [1.054, 8.117, 5.244], [6.559, 5.001, 9.628], [6.814, 2.141, 7.542], [6.157, 0.32, 10.119], [4.489, 3.107, 1.764], [6.327, 6.148, 2.847], [6.351, 4.992, 6.758], [0.062, 8.599, 0.64], [4.533, 8.32, 4.743], [1.622, 3.352, 2.336], [0.593, 10.441, 3.146], [9.159, 4.426, 7.577], [3.613, 8.442, 9.665], [3.004, 8.416, 2.05]]}}, "run_times": ["melt and quench on the learned potential PET-MAD-S 1.6, 6 runs (99 to 101 atoms): 5,002 to 11,891 s each on 4 vCPUs (AMD EPYC, Intel Xeon).", "r²SCAN+rVV10 relaxation in VASP, 6 runs (99 to 101 atoms): 692 to 1,777 s each on 16 vCPUs (AMD EPYC, Intel Xeon).", "r²SCAN response to a field in VASP, 4 runs (99 to 101 atoms): 1,557 to 2,090 s each on 16 vCPUs (Intel Xeon).", "r²SCAN+rVV10 force constants in VASP, 4 runs (99 to 101 atoms): 1,580 to 1,918 s each on 16 vCPUs (AMD EPYC, Intel Xeon).", "r²SCAN+rVV10 elastic constants in VASP, 6 runs (99 to 101 atoms): 2,300 to 3,432 s each on 16 vCPUs (AMD EPYC, Intel Xeon).", "HSE06 levels in VASP, 4 runs (99 to 101 atoms): 222 to 334 s each on 16 vCPUs (AMD EPYC, Intel Xeon).", "r²SCAN optical spectrum in VASP, 4 runs (99 to 101 atoms): 1,175 to 1,762 s each on 16 vCPUs (AMD EPYC, Intel Xeon)."]}